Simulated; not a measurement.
{"reaction": "TeH(iBu) → TeH + iBu", "what": "Loss of iBu from hydrido(isobutyl)tellurium as a radical, in the gas", "ligands": {"iBu": "isobutyl"}, "about": "Each species is calculated as one uncharged molecule in vacuum, in its lowest form found, whatever its form in a real solid, liquid or vapour. Molecules are chosen to fill series, and some have never been made.", "series": ["Loss of iBu from MH(iBu) as a radical, in the gas", "Loss of X from TeHX as a radical, in the gas", "Loss of iBu from Te(iBu)Z as a radical, in the gas"], "method": {"program": "The DFT code, in Gaussian basis sets, with all electrons and scalar relativity (X2C).", "structures": "Shapes, conformers and spins were searched with the learned potential OrbMol-v2. The lowest few of each spin were then relaxed in PBE0-D3(BJ), which also gave the harmonic vibrations. That used x2c-TZVPPall on C and H, and the energies' basis on other atoms.", "energies": "Single points on those structures, each with a search for lower electronic states, in x2c-TZVPPall (quadruple zeta from K on) with added diffuse functions, and with no counterpoise correction. Open shells are unrestricted, and so is a singlet where that lowers it. Each species has the spin that is lowest in ωB97M-V, which is the main method. ωB97M(2) is a double hybrid.", "CCSD(T)": "On restricted Hartree–Fock orbitals, in x2c-TZVPPall, plus MP2's change on going to x2c-QZVPPall with added diffuse functions. Hf to Hg instead have cc-pwCVTZ-PP and cc-pwCVQZ-PP, with core potentials. The valence is correlated, with any shells just under it, and the rest is frozen. It isn't extrapolated to a complete basis.", "thermal_terms": "An ideal gas at 1 bar, of rigid rotors with PBE0-D3(BJ)'s unscaled harmonic vibrations. The entropy of modes under about 100 cm⁻¹ is damped by Grimme's formula. Only one conformer counts, so entropies and free energies of floppy molecules are rough. All the methods share these terms, and the spin–orbit shift.", "charges_and_bond_orders": "Intrinsic charges and spin populations come from the DFT code's own form of intrinsic atomic orbitals, and bond orders are Wiberg–Mayer indices in similar orbitals.", "spin_orbit_coupling": "Its shift is that of self-consistent two-component PBE0, in a triple-zeta basis with spin–orbit core potentials on heavy atoms. A light degenerate radical has its first-order lowering instead, and a free F, Cl or Br atom has its hydride's shift plus that lowering (an atom's from the DFT code's built-in PBE atom)."}, "check_against_measurements": "On 36 measured main-group bond enthalpies (nearly all to H, halogens or alkyls, and none of them to Ga or In), ωB97M-V is off by a mean of 10 kJ/mol (3.1%), and passes the marks that were set beforehand. Its changes between like molecules are 18% off, and 40 of the 40 clear ones have the right sign. The other methods' mean errors are PBE0-D3(BJ) 4.7% on 39, r²SCAN-D4 5.4% on 39, ωB97M(2) 3.3%, CCSD(T) 3.3% on 38. Cases that the two ωB97M functionals were probably fitted to don't count for those.", "check_of_the_search": "Of 139 random reactions that were searched again, with 2.5 times the effort and other random starts, 0 of 263 species and 2 of 32 saddles came out over 4 kJ/mol lower. The largest fall in a barrier was 41 kJ/mol (13%). The reaction enthalpies moved by a mean of 0.1 kJ/mol (0.04%). That leaves out 1 whose repeat hadn't ended.", "doubts": ["TeH has a degenerate ground state, whose spin–orbit lowering (about 22 kJ/mol to first order) is treated only roughly, and may be missed in part or wholly. Every method shares that error."], "products_less_reactants": {"enthalpy_at_298_K_kJ_per_mol": {"ωB97M-V": 212.5, "PBE0-D3(BJ)": 214.1, "r²SCAN-D4": 196.7, "ωB97M(2)": 223.4, "CCSD(T)": 220.2}, "agreement": "The 5 values agree on its sign. They span 27 kJ/mol, or 13% of ωB97M-V's.", "its_parts_kJ_per_mol": {"ωB97M-V electronic energy": 250.8, "spin–orbit shift": -24.6, "PBE0-D3(BJ) zero-point energy": -18.4, "heating to 298 K": 4.8}, "PBE0-D3(BJ)_entropy_at_298_K_J_per_mol_K": 158, "ωB97M-V_Gibbs_energy_at_1_bar_kJ_per_mol": {"298 K": 165, "500 K": 133, "700 K": 100}, "D3(BJ)_dispersion's_part_of_PBE0's_value_kJ_per_mol": 12.6}, "the_broken_bond_in_PBE0-D3(BJ)": {"ligand": "iBu", "distances_Å": {"Te–C": 2.161}, "bond_order": 0.98, "relaxed_force_constant_N_per_m": 195, "ligand's_intrinsic_charge_e": -0.09, "ligand's_Bader_charge_e": -0.16, "electronic_energy_to_part_the_unrelaxed_fragments_kJ_per_mol": 280, "their_relaxation_afterwards_kJ_per_mol": {"the rest": 0, "the ligand": -28}}, "ceilings_on_the_rate": {"method": "A rough ceiling, as no path was searched: the equilibrium constant, times the rate at which the two products would rejoin if every collision of hard spheres 5 Å across did so, and at most kT/h. A barrier to rejoining, a change of spin or the need to line up makes the real rate lower, perhaps by powers of ten. It's the forward rate alone, in the high-pressure limit, so a small molecule at a reactor's pressure can be far slower, and a surface far faster. The rates aren't checked against measurements, and an error of 10 kJ/mol changes one 8-fold at 300 °C. The methods share their entropies, whose error can be tenfold too, and isn't in the spread.", "200 °C": {"log10_of_the_rate_per_s": {"ωB97M-V": -5.3, "PBE0-D3(BJ)": -5.5, "r²SCAN-D4": -3.6, "ωB97M(2)": -6.5, "CCSD(T)": -6.2}, "spread_across_methods_in_powers_of_ten": 2.9, "in_ωB97M-V": {"set_by": "the products' parting", "ΔH_kJ_per_mol": 213, "log10_of_the_prefactor_of_exp(−ΔH/RT)_per_s": 18.2}}, "300 °C": {"log10_of_the_rate_per_s": {"ωB97M-V": -1.3, "PBE0-D3(BJ)": -1.4, "r²SCAN-D4": 0.2, "ωB97M(2)": -2.2, "CCSD(T)": -2.0}, "spread_across_methods_in_powers_of_ten": 2.4, "in_ωB97M-V": {"set_by": "the products' parting", "ΔH_kJ_per_mol": 213, "log10_of_the_prefactor_of_exp(−ΔH/RT)_per_s": 18.1}}, "400 °C": {"log10_of_the_rate_per_s": {"ωB97M-V": 1.6, "PBE0-D3(BJ)": 1.5, "r²SCAN-D4": 2.8, "ωB97M(2)": 0.8, "CCSD(T)": 1.0}, "spread_across_methods_in_powers_of_ten": 2.1, "in_ωB97M-V": {"set_by": "the products' parting", "ΔH_kJ_per_mol": 212, "log10_of_the_prefactor_of_exp(−ΔH/RT)_per_s": 18.1}}}, "species": [{"species": "TeH(iBu)", "name": "hydrido(isobutyl)tellurium", "formula": "C4H10Te", "spin": "singlet", "starts_relaxed": {"by the learned potential": 32, "by DFT, until clearly higher": 3}, "in_PBE0-D3(BJ)": {"bonds_to_the_centre": [{"ligand": "H", "count": 1, "distances_Å": {"Te–H": 1.658}, "bond_order": 0.99, "relaxed_force_constant_N_per_m": 272, "ligand's_intrinsic_charge_e": -0.03}, {"ligand": "iBu", "count": 1, "distances_Å": {"Te–C": 2.161}, "bond_order": 0.98, "relaxed_force_constant_N_per_m": 195, "ligand's_intrinsic_charge_e": -0.09}], "angles_degrees": {"C–Te–H": [94]}, "centre's_charge_e": {"intrinsic": 0.12, "Bader": 0.39}, "dipole_moment_D": 1.53, "highest_filled_level_eV": -6.05, "orbital_gap_eV": 5.43, "zero_point_energy_kJ_per_mol": 337.5, "entropy_at_298_K_J_per_mol_K": 368, "strongest_harmonic_infrared_bands_[cm⁻¹,km/mol]": [[1340, 31], [2149, 44], [3039, 39], [3114, 45], [3122, 50]], "atoms_Å": "Te 0.000 0.000 0.000; H -1.095 -0.739 1.002; C -2.832 -1.221 -1.784; C -2.099 -0.020 -2.356; C -1.059 -0.443 -3.381; C -1.512 0.874 -1.272; H -2.131 -1.897 -1.286; H -3.333 -1.784 -2.574; H -3.586 -0.920 -1.053; H -2.839 0.609 -2.870; H -1.520 -1.012 -4.190; H -0.557 0.422 -3.820; H -0.298 -1.075 -2.917; H -2.281 1.243 -0.595; H -1.011 1.740 -1.707"}}, {"species": "TeH", "name": "tellurium monohydride", "formula": "HTe", "spin": "doublet", "⟨S²⟩_in_ωB97M-V": 0.753, "starts_relaxed": {"by the learned potential": 8, "by DFT, until clearly higher": 1}, "in_PBE0-D3(BJ)": {"bonds_to_the_centre": [{"ligand": "H", "count": 1, "distances_Å": {"Te–H": 1.659}, "bond_order": 1.0, "relaxed_force_constant_N_per_m": 273, "ligand's_intrinsic_charge_e": 0.0}], "centre's_charge_e": {"intrinsic": 0.0, "Bader": 0.21}, "centre's_intrinsic_spin_population": 1.03, "dipole_moment_D": 0.15, "highest_filled_level_eV": -6.45, "orbital_gap_eV": 2.22, "zero_point_energy_kJ_per_mol": 12.9, "entropy_at_298_K_J_per_mol_K": 213, "strongest_harmonic_infrared_bands_[cm⁻¹,km/mol]": [[2153, 36]], "atoms_Å": "Te 0.000 0.000 0.000; H -0.089 0.366 1.616"}}, {"species": "iBu", "name": "isobutyl radical", "formula": "C4H9", "smiles": "[CH2]C(C)C", "spin": "doublet", "⟨S²⟩_in_ωB97M-V": 0.753}], "run_times": ["search over shapes, conformers and spins, with the learned potential OrbMol-v2, 3 runs (2 to 15 atoms): 10 to 59 s each on 4 vCPUs (AMD EPYC).", "PBE0-D3(BJ) relaxations and vibrations, in the DFT code (15 atoms): 167 s on 8 vCPUs (AMD EPYC).", "single points in four functionals, with PBE0's charges and bond orders, in the DFT code (15 atoms): 93 s on 8 vCPUs (AMD EPYC).", "PBE0-D3(BJ) relaxations and vibrations, in the DFT code, 2 runs (2 to 13 atoms): 12 to 43 s each on 4 vCPUs (AMD EPYC).", "single points in four functionals, with PBE0's charges and bond orders, in the DFT code, 2 runs (2 to 13 atoms): 10 to 35 s each on 4 vCPUs (AMD EPYC).", "PBE0 single points without and with spin–orbit coupling, in the DFT code, 3 runs (2 to 15 atoms): 4 to 27 s each on 4 vCPUs (AMD EPYC).", "CCSD(T) in a triple-zeta basis, and MP2 in a quadruple-zeta one, in the DFT code (15 atoms): 93 s on 16 vCPUs (AMD EPYC).", "CCSD(T) in a triple-zeta basis, and MP2 in a quadruple-zeta one, in the DFT code (2 atoms): 5 s on 4 vCPUs (AMD EPYC).", "CCSD(T) in a triple-zeta basis, and MP2 in a quadruple-zeta one, in the DFT code (13 atoms): 80 s on 8 vCPUs (AMD EPYC).", "PBE0-D3(BJ) single points of the two unrelaxed fragments, in the DFT code (2 atoms): 7 s on 4 vCPUs (AMD EPYC)."]}